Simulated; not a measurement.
{"formula": "Cs2NaBiCl6", "space_group": "Fm-3m", "property": "the band gap in the modified Becke–Johnson potential, a semilocal stand-in for a hybrid", "method": {"name": "the mBJ potential, starting from the crystal as relaxed in r²SCAN+rVV10", "program": "VASP 6.6.1", "run_in": "mBJ", "in_general": "Tran and Blaha's potential (2009) is made for gaps. It is self-consistent on the ground state's structure and magnetic order, without spin–orbit coupling. In our tests against measured gaps, it erred by 0.2 eV without bias for 29 common s–p semiconductors, where r²SCAN was 0.55 too low. mBJ averaged 0.7 too low for wide-gap insulators, 0.4 for empty d shells and 1.3 for copper(I). Open d shells can be far off. VASP gives the potential and its levels, and our own scripts find the band edges.", "caveats": ["The authors of mBJ fitted its two parameters to the measured band gaps of 23 solids, and this crystal may have been among them."]}, "values": {"band_gap_in_mBJ_in_eV": 4.83, "excess_of_the_least_direct_gap_over_the_band_gap_in_mBJ_in_eV": 0.12}, "structure": {"cell": {"a": 10.767}, "sites": [["Cs", "8c", 0.25, 0.25, 0.25], ["Na", "4a", 0, 0, 0], ["Bi", "4b", 0.5, 0.5, 0.5], ["Cl", "24e", 0.2502, 0, 0]], "relaxed_in": "r²SCAN+rVV10", "starting_structure": "a measured one from the Crystallography Open Database"}, "notes_on_the_results": {"notes": ["Band gap in mBJ, by VASP, on the structure that r²SCAN+rVV10 gave: 4.83 eV, indirect, from W to L. The least direct gap is 4.95 eV, at L.", "The potential's strength c, which follows from the cell's mean of |∇ρ|/ρ, is 1.36. Becke and Johnson's own potential has c = 1.", "Band gap in r²SCAN+rVV10 itself, by our DFT code in the ground state: 4.18 eV, indirect, from W to L."]}, "run_times": {"this_calculation": ["VASP, mBJ ground state and band-edge search (10 atoms, 3×3×3 k-mesh): 3.1 min on 16 vCPUs (AMD EPYC)."]}}